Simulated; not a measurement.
{"material": "amorphous Si₈₅B₁₅ oxynitride with 50% N", "nominal_atomic_percent": {"B": 5.91, "N": 30.31, "O": 30.31, "Si": 33.46}, "how_its_cells_were_made": "The learned potential PET-MAD-S 1.6 cooled 6 melts of about 100 atoms (starting temperature 3900 to 4400 K) at 110 to 120 K/ps, with its pressure corrected to DFT's, to 45% of their starting temperature, and then to 300 K in a few ps. VASP, in r²SCAN+rVV10 without spin, then relaxed each glass's atoms and volume at 0 K. Springs kept the hot anions from pairing. So fast a quench leaves more disorder than a real glass has, and the composition may really crystallise or unmix.", "cell": "Number 4 of 6. One cell's values scatter about the glass's.", "atoms_in_the_cell": {"B": 6, "N": 30, "O": 30, "Si": 33}, "structure": {"method": "A learned potential's quench, last relaxed in r²SCAN+rVV10 by our DFT code.", "cubic_cell_side_angstrom": 10.585, "positions_angstrom": {"B": [[8.89, 1.49, 1.74], [0.03, 8.93, 7.03], [3.9, 7.73, 1.97], [7.95, 6.38, 1.99], [6.29, 2.83, 3.53], [5.04, 9.43, 0.16]], "N": [[9.6, 2.61, 2.28], [4.39, 10.39, 10.03], [9.85, 6.26, 5.17], [5.53, 1.99, 2.55], [6.07, 8.32, 4.82], [8.07, 7.47, 2.98], [9.46, 9.89, 7.12], [4.84, 2.49, 10.22], [7.49, 1.21, 1.12], [1.04, 9.58, 6.18], [8.94, 5.39, 2.49], [1.01, 4.5, 1.73], [1.48, 2.27, 3.61], [0.04, 7.6, 7.55], [6.52, 9.07, 10.46], [9.2, 10.21, 10.03], [3.22, 4.93, 10.56], [3.83, 2.99, 4.94], [0.71, 0.95, 7.95], [7.25, 6.27, 0.75], [2.56, 7.16, 1.62], [6.77, 1.1, 9.07], [3.92, 1.4, 7.67], [7.27, 4.1, 9.05], [3.31, 4.46, 2.71], [7.35, 1.98, 4.12], [9.7, 3.56, 4.93], [3.88, 8.68, 5.68], [9.86, 1.15, 5.06], [4.49, 5.67, 5.23]], "O": [[1.55, 4.54, 4.82], [4.41, 7.21, 3.14], [6.67, 9.9, 2.84], [5.08, 0.62, 5.39], [2.02, 8.86, 3.73], [4.97, 6.89, 9.76], [0.58, 0.9, 0.05], [0.22, 7.2, 2.92], [1.97, 7.11, 5.87], [6.57, 9.82, 6.86], [6.77, 3.78, 1.09], [8.95, 5.41, 7.46], [8.3, 9.52, 4.78], [4.54, 8.66, 1.26], [6.47, 5.65, 6.86], [9.49, 0.26, 2.06], [5.98, 4.12, 3.78], [5.58, 3.26, 6.63], [4.2, 4.98, 8.01], [2.48, 6.74, 8.56], [2.64, 2.42, 1.08], [0.74, 9.15, 1.32], [7.99, 2.38, 6.89], [2.28, 2.85, 9.12], [7.41, 6.85, 8.93], [1.78, 2.38, 6.38], [9.23, 4.35, 0.18], [0.79, 5.12, 7.05], [8.09, 7.71, 6.59], [9.21, 2.17, 9.15]], "Si": [[0.12, 4.81, 5.54], [9.9, 4.25, 1.66], [9.37, 6.79, 6.71], [10.22, 0.91, 9.28], [7.3, 8.72, 3.78], [3.27, 3.19, 10.37], [1.43, 6.61, 7.32], [5.1, 4.86, 6.66], [2.5, 5.46, 1.49], [7.5, 10.5, 10.2], [6.52, 7.36, 10.19], [10.39, 2.3, 3.84], [2.21, 1.82, 7.88], [6.8, 0.88, 2.83], [4.61, 2.01, 6.16], [7.74, 2.46, 8.52], [2.18, 3.05, 4.99], [1.38, 8.14, 2.41], [5.98, 2.4, 0.93], [2.07, 3.25, 2.33], [3.73, 5.94, 9.25], [7.48, 5.48, 8.08], [8.55, 2.32, 5.39], [9.46, 6.61, 3.56], [0.03, 0.38, 6.4], [4.94, 1.08, 9.16], [8.05, 9.3, 6.39], [2.21, 8.65, 5.36], [7.64, 4.67, 0.08], [4.68, 7.34, 4.74], [4.37, 4.41, 4.03], [10.34, 10.28, 0.79], [5.34, 9.61, 5.76]]}}, "density": {"method": "The volume that VASP's r²SCAN+rVV10 gave after the learned potential's quench.", "known_error": "It was 4% from the measured density (root mean square) in 45 oxide glasses and dense films.", "g_per_cm3": 2.65}, "thermal_conductivity": {"method": "Calculated by the harmonic theory of Allen and Feldman, in r²SCAN+rVV10 without spin, by our plane-wave PAW DFT code. That relaxed the cell's atoms again at its volume, to 0.003 eV/Å, and found its force constants by perturbation theory, at 500 eV and Γ. They were interpolated to 4×4×4 wavevectors, with the long-ranged forces of the Born charges. A mode's diffusivity sums its couplings to the others by the heat flux, and we gave that sum's delta function a Gaussian's standard deviation of 1.9 meV, which is four spacings of the lower half of the modes. The modes have Bose–Einstein statistics, and the structure is frozen at every temperature. Anharmonicity, the long free paths of sound waves, any electrons' heat and a film's interfaces are left out.", "known_error": "It usually reads low, and it failed its check on films. For about 55 bulk oxide glasses at room temperature, it gave a median 0.8 of the measured value, and 0.65 to 1.1 for eight in ten. About a quarter of those were measured as diffusivities, which we multiplied by our own heat capacities. For 19 oxide and nitride films the median was 0.8 too, but that range was 0.5 to 1.6, and it predicted the changes between one laboratory's films no better than assuming none. In–Zn and In–Ga–Zn oxides read 0.45 to 0.75, and no oxide of Hf or Zr could be checked. Other temperatures are nearly unchecked, and the cold values can be much lower still, as Si₃N₄'s was at 100 K.", "at_300_k_w_per_m_k": 1.07, "along_x_y_and_z_at_300_k_w_per_m_k": [1.08, 1.04, 1.1], "by_temperature_w_per_m_k": {"100 K": 0.434, "150 K": 0.666, "200 K": 0.84, "250 K": 0.971, "300 K": 1.07, "400 K": 1.21, "500 K": 1.3, "600 K": 1.36}}, "dielectric_response": {"method": "Perturbation theory in r²SCAN+rVV10 by our DFT code, on a shifted 2×2×2 mesh, with the ions' part from the harmonic modes at Γ. One soft mode can dominate that part in a cell.", "known_error": "These weren't themselves checked against measurements. In 356 oxide cells both constants were a median 2% above those of a method in VASP, whose static constant erred by about 25% against measured oxides. That one was 1.6 to 1.8 times too high for five of nine films with much La or Zr, and only 0.4 to 0.6 of the four highest measured constants, those of Nb₂O₅, SrTa₂O₆, LaLuO₃ and a bismuth borate.", "electronic_dielectric_constant": 3.08, "static_dielectric_constant": 5.84, "mean_born_charges_e": {"B": 2.04, "N": -2.15, "O": -1.82, "Si": 3.25}}, "run_times": ["r²SCAN+rVV10 relaxation, perturbation theory with a field and Allen–Feldman sums in our DFT code (99 atoms): 321 s on 16 vCPUs (AMD EPYC)."]}